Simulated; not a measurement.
{"series": "Selective deposition: a layer of MeSH [methanethiol] on each surface", "what_changes": "the surface", "about": "These values are gathered from the members' own records, and the series may have further members that aren't given here. A pair of members is compared in the methods that have both. The methods disagree on it if two put it in opposite orders, each by more than any stated margin, and it's otherwise too close to tell if one is within that margin. Signs are counted likewise. A percentage is null where the mean size is within the margin. Agreement between methods doesn't show that they're right.", "quantities": [{"quantity": "the energy of adding the first molecule, in eV", "methods_and_checks": [{"for": ["amorphous Al₂O₃ with 7.2 OH per nm²", "amorphous HfO₂ with 6.7 OH per nm²", "amorphous Si₃N₄ with 4.3 NH₂ and 4.3 NH per nm²"], "about": "Plane-wave PAW DFT on slabs in the DFT code, with no zero-point terms. Learned potentials proposed the packings, r²SCAN+rVV10 relaxed them, and any other method is a single point on those. Each energy is that of its own equation, and the full layer is by our own criterion. A lower packing may exist. This method's transition states missed our check against measurements: r²SCAN+rVV10 put 18 of 19, mostly of small molecules on silicon and metals, lower against the gas than experiments do, and was off by 0.38 eV on average (76% of their mean size, or 3.7 decades in a rate at 250 °C), and rev-vdW-DF2 by 0.30 eV (59%). A second check judged r²SCAN+rVV10's mean errors by pass marks that we fixed beforehand. Its measurements are mostly of small molecules, and its desorptions mostly of weakly bound ones, near 200 K. The 55 free-energy barriers to desorption from metals were 22% off, mostly too high, which passes, but is no better than guessing one value for all (rev-vdW-DF2 was 30% off, mostly too low, and misses). Without Au and Ag r²SCAN+rVV10's error is 32%, which would miss. The 31 on bare oxides and graphite were 18% off, which passes (rev-vdW-DF2 was 29% off, and misses). The 20 prefactors of desorption were 1.5 decades off, mostly too high, which only just passes, but is no better than guessing one value for all. The 16 free-energy barriers to a first reaction on metals were 26% off, mostly too low, which misses (rev-vdW-DF2 was 26% off, mostly too low, and misses). The 14 free-energy barriers to a layer's decomposition on metals were 51% off, mostly too high, which misses, and is no better than guessing one value for all (rev-vdW-DF2 was 50% off, and misses). The worst was four times too high, in a perfect layer that left its fragments no free site, and 3 more layers gave no value. The 10 chances that a precursor reacts at a collision were 4.2 decades off, too high in 8, which misses, and is no better than guessing one value for all (rev-vdW-DF2 was 4.0 decades off, too high in 8, and misses). About half of those references are our estimates from the dose that saturates a face, whereas the calculation is for its best site. The 12 chances that H₂ or CH₄ reacts at a collision with a metal were 1.6 decades off, too high in 12, which passes (rev-vdW-DF2 was 1.0 decades off, too high in 10, and passes). The 43 full layers' densities were 27% off, which misses. On metals the outcome was right for 42 of 43 molecules that react on heating, and 18 of 27 that leave whole, which misses. Another 5 of its slowest cases hadn't ended. No rate was checked for a precursor of Mo, Ru or Hf, on a native oxide, or for any precursor on a layer. These are calculated steps on ideal slabs, and no forecast of whether or where a film grows, even where the methods agree. A rule that we built on such steps called 22 of 50 published cases of selective deposition rightly (44%), where always saying “no selectivity” gets 25."}, {"for": ["bare Cu(111)", "bare Mo(110)", "bare Ru(0001)", "bare TiN(100)", "bare W(110)"], "about": "Plane-wave PAW DFT on slabs in the DFT code, with no zero-point terms. Learned potentials proposed the packings, r²SCAN+rVV10 relaxed them, and any other method is a single point on those. Each energy is that of its own equation, and the full layer is by our own criterion. A lower packing may exist. This method's transition states missed our check against measurements: r²SCAN+rVV10 put 18 of 19, mostly of small molecules on silicon and metals, lower against the gas than experiments do, and was off by 0.38 eV on average (76% of their mean size, or 3.7 decades in a rate at 250 °C), and rev-vdW-DF2 by 0.30 eV (59%). A second check judged r²SCAN+rVV10's mean errors by pass marks that we fixed beforehand. Its measurements are mostly of small molecules, and its desorptions mostly of weakly bound ones, near 200 K. The 55 free-energy barriers to desorption from metals were 22% off, mostly too high, which passes, but is no better than guessing one value for all (rev-vdW-DF2 was 30% off, mostly too low, and misses). Without Au and Ag r²SCAN+rVV10's error is 32%, which would miss. The 31 on bare oxides and graphite were 18% off, which passes (rev-vdW-DF2 was 29% off, and misses). The 20 prefactors of desorption were 1.5 decades off, mostly too high, which only just passes, but is no better than guessing one value for all. The 16 free-energy barriers to a first reaction on metals were 26% off, mostly too low, which misses (rev-vdW-DF2 was 26% off, mostly too low, and misses). The 14 free-energy barriers to a layer's decomposition on metals were 51% off, mostly too high, which misses, and is no better than guessing one value for all (rev-vdW-DF2 was 50% off, and misses). The worst was four times too high, in a perfect layer that left its fragments no free site, and 3 more layers gave no value. The 10 chances that a precursor reacts at a collision were 4.2 decades off, too high in 8, which misses, and is no better than guessing one value for all (rev-vdW-DF2 was 4.0 decades off, too high in 8, and misses). About half of those references are our estimates from the dose that saturates a face, whereas the calculation is for its best site. The 12 chances that H₂ or CH₄ reacts at a collision with a metal were 1.6 decades off, too high in 12, which passes (rev-vdW-DF2 was 1.0 decades off, too high in 10, and passes). The 43 full layers' densities were 27% off, which misses. On metals the outcome was right for 42 of 43 molecules that react on heating, and 18 of 27 that leave whole, which misses. Another 5 of its slowest cases hadn't ended. No rate was checked for a precursor of Mo, Ru or Hf, on a native oxide, or for any precursor on a layer. The agreement is also counted without RPBE, for lack of a dispersion term. These are calculated steps on ideal slabs, and no forecast of whether or where a film grows, even where the methods agree. A rule that we built on such steps called 22 of 50 published cases of selective deposition rightly (44%), where always saying “no selectivity” gets 25."}], "members": [{"member": "amorphous Al₂O₃ with 7.2 OH per nm²", "note": "MeSH + OH* → CH₃S* + H₂O, up to 4.5 per nm². Its own record lists a doubt.", "r²SCAN+rVV10": 0.22, "rev-vdW-DF2": 0.21, "optB88-vdW": 0.2, "HSE06-D3(BJ)": 0.06, "ωB97M-V": 0.2}, {"member": "amorphous HfO₂ with 6.7 OH per nm²", "note": "MeSH + OH* → CH₃S* + H₂O, up to 3.3 per nm².", "r²SCAN+rVV10": 0.06, "rev-vdW-DF2": 0.08, "optB88-vdW": 0.07, "HSE06-D3(BJ)": -0.17, "ωB97M-V": 0.08}, {"member": "amorphous Si₃N₄ with 4.3 NH₂ and 4.3 NH per nm²", "note": "MeSH + NH₂* → CH₃S* + NH₃, up to 3.4 per nm². Its own record lists a doubt.", "r²SCAN+rVV10": -0.2, "rev-vdW-DF2": -0.24, "optB88-vdW": -0.26, "HSE06-D3(BJ)": -0.36, "ωB97M-V": -0.22}, {"member": "bare Cu(111)", "note": "MeSH → CH₃S* + ½ H₂ (scission of its S–H bond), up to 6.1 per nm².", "r²SCAN+rVV10": -1.26, "rev-vdW-DF2": -0.99, "optB88-vdW": -0.99, "RPBE": -0.29}, {"member": "bare Mo(110)", "note": "MeSH → CH₃S* + ½ H₂ (a reaction in which its S–H bond parts), up to 7.8 per nm². Its own record lists a doubt.", "r²SCAN+rVV10": -2.74, "rev-vdW-DF2": -2.56, "optB88-vdW": -2.5, "RPBE": -1.87}, {"member": "bare Ru(0001)", "note": "MeSH → CH₃S* + ½ H₂ (scission of its S–H bond), up to 6.3 per nm².", "r²SCAN+rVV10": -2.59, "rev-vdW-DF2": -2.38, "optB88-vdW": -2.28, "RPBE": -1.64}, {"member": "bare TiN(100)", "note": "MeSH → CH₃S* + ½ H₂ (scission of its S–H bond at the face's N), up to 6.2 per nm². Its own record lists a doubt.", "r²SCAN+rVV10": -1.33, "rev-vdW-DF2": -1.16, "optB88-vdW": -1.25, "RPBE": -0.53}, {"member": "bare W(110)", "note": "MeSH → CH₃S* + ½ H₂ (scission of its S–H bond), up to 8.1 per nm². Its own record lists a doubt.", "r²SCAN+rVV10": -2.57, "rev-vdW-DF2": -2.37, "optB88-vdW": -2.31, "RPBE": -1.7}], "agreement": {"margin": 0.03, "all methods but RPBE": {"on_each_member's_sign": {"agree": 7, "disagree": 1}, "on_each_pair's_order": {"agree": 27, "disagree": 0, "too_close_to_tell": 1}}, "all methods": {"on_each_member's_sign": {"agree": 7, "disagree": 1}, "on_each_pair's_order": {"agree": 27, "disagree": 0, "too_close_to_tell": 1}}, "rev-vdW-DF2 against r²SCAN+rVV10": {"on_each_member's_sign": {"agree": 8, "disagree": 0}, "on_each_pair's_order": {"agree": 27, "disagree": 0, "too_close_to_tell": 1}, "mean_difference": 0.125, "mean_absolute_difference_as_percent_of_the_mean_size": 10.0, "mean_absolute_difference_in_changes_between_members_as_percent_of_their_mean_size": 9.3}, "optB88-vdW against r²SCAN+rVV10": {"on_each_member's_sign": {"agree": 8, "disagree": 0}, "on_each_pair's_order": {"agree": 27, "disagree": 0, "too_close_to_tell": 1}, "mean_difference": 0.136, "mean_absolute_difference_as_percent_of_the_mean_size": 11.4, "mean_absolute_difference_in_changes_between_members_as_percent_of_their_mean_size": 12.0}, "HSE06-D3(BJ) against r²SCAN+rVV10": {"on_each_member's_sign": {"agree": 2, "disagree": 1}, "on_each_pair's_order": {"agree": 3, "disagree": 0}, "mean_difference": -0.183, "mean_absolute_difference_as_percent_of_the_mean_size": 114.6, "mean_absolute_difference_in_changes_between_members_as_percent_of_their_mean_size": 16.7}, "ωB97M-V against r²SCAN+rVV10": {"on_each_member's_sign": {"agree": 3, "disagree": 0}, "on_each_pair's_order": {"agree": 3, "disagree": 0}, "mean_difference": -0.00667, "mean_absolute_difference_as_percent_of_the_mean_size": 12.5, "mean_absolute_difference_in_changes_between_members_as_percent_of_their_mean_size": 9.5}, "RPBE against r²SCAN+rVV10": {"on_each_member's_sign": {"agree": 5, "disagree": 0}, "on_each_pair's_order": {"agree": 9, "disagree": 0, "too_close_to_tell": 1}, "mean_difference": 0.892, "mean_absolute_difference_as_percent_of_the_mean_size": 42.5, "mean_absolute_difference_in_changes_between_members_as_percent_of_their_mean_size": 10.0}}}, {"quantity": "the mean energy of adding a molecule, up to the full layer, in eV", "methods_and_checks": [{"for": ["amorphous Al₂O₃ with 7.2 OH per nm²", "amorphous HfO₂ with 6.7 OH per nm²", "amorphous Si₃N₄ with 4.3 NH₂ and 4.3 NH per nm²"], "about": "Plane-wave PAW DFT on slabs in the DFT code, with no zero-point terms. Learned potentials proposed the packings, r²SCAN+rVV10 relaxed them, and any other method is a single point on those. Each energy is that of its own equation, and the full layer is by our own criterion. A lower packing may exist. This method's transition states missed our check against measurements: r²SCAN+rVV10 put 18 of 19, mostly of small molecules on silicon and metals, lower against the gas than experiments do, and was off by 0.38 eV on average (76% of their mean size, or 3.7 decades in a rate at 250 °C), and rev-vdW-DF2 by 0.30 eV (59%). A second check judged r²SCAN+rVV10's mean errors by pass marks that we fixed beforehand. Its measurements are mostly of small molecules, and its desorptions mostly of weakly bound ones, near 200 K. The 55 free-energy barriers to desorption from metals were 22% off, mostly too high, which passes, but is no better than guessing one value for all (rev-vdW-DF2 was 30% off, mostly too low, and misses). Without Au and Ag r²SCAN+rVV10's error is 32%, which would miss. The 31 on bare oxides and graphite were 18% off, which passes (rev-vdW-DF2 was 29% off, and misses). The 20 prefactors of desorption were 1.5 decades off, mostly too high, which only just passes, but is no better than guessing one value for all. The 16 free-energy barriers to a first reaction on metals were 26% off, mostly too low, which misses (rev-vdW-DF2 was 26% off, mostly too low, and misses). The 14 free-energy barriers to a layer's decomposition on metals were 51% off, mostly too high, which misses, and is no better than guessing one value for all (rev-vdW-DF2 was 50% off, and misses). The worst was four times too high, in a perfect layer that left its fragments no free site, and 3 more layers gave no value. The 10 chances that a precursor reacts at a collision were 4.2 decades off, too high in 8, which misses, and is no better than guessing one value for all (rev-vdW-DF2 was 4.0 decades off, too high in 8, and misses). About half of those references are our estimates from the dose that saturates a face, whereas the calculation is for its best site. The 12 chances that H₂ or CH₄ reacts at a collision with a metal were 1.6 decades off, too high in 12, which passes (rev-vdW-DF2 was 1.0 decades off, too high in 10, and passes). The 43 full layers' densities were 27% off, which misses. On metals the outcome was right for 42 of 43 molecules that react on heating, and 18 of 27 that leave whole, which misses. Another 5 of its slowest cases hadn't ended. No rate was checked for a precursor of Mo, Ru or Hf, on a native oxide, or for any precursor on a layer. These are calculated steps on ideal slabs, and no forecast of whether or where a film grows, even where the methods agree. A rule that we built on such steps called 22 of 50 published cases of selective deposition rightly (44%), where always saying “no selectivity” gets 25."}, {"for": ["bare Cu(111)", "bare Mo(110)", "bare Ru(0001)", "bare TiN(100)", "bare W(110)"], "about": "Plane-wave PAW DFT on slabs in the DFT code, with no zero-point terms. Learned potentials proposed the packings, r²SCAN+rVV10 relaxed them, and any other method is a single point on those. Each energy is that of its own equation, and the full layer is by our own criterion. A lower packing may exist. This method's transition states missed our check against measurements: r²SCAN+rVV10 put 18 of 19, mostly of small molecules on silicon and metals, lower against the gas than experiments do, and was off by 0.38 eV on average (76% of their mean size, or 3.7 decades in a rate at 250 °C), and rev-vdW-DF2 by 0.30 eV (59%). A second check judged r²SCAN+rVV10's mean errors by pass marks that we fixed beforehand. Its measurements are mostly of small molecules, and its desorptions mostly of weakly bound ones, near 200 K. The 55 free-energy barriers to desorption from metals were 22% off, mostly too high, which passes, but is no better than guessing one value for all (rev-vdW-DF2 was 30% off, mostly too low, and misses). Without Au and Ag r²SCAN+rVV10's error is 32%, which would miss. The 31 on bare oxides and graphite were 18% off, which passes (rev-vdW-DF2 was 29% off, and misses). The 20 prefactors of desorption were 1.5 decades off, mostly too high, which only just passes, but is no better than guessing one value for all. The 16 free-energy barriers to a first reaction on metals were 26% off, mostly too low, which misses (rev-vdW-DF2 was 26% off, mostly too low, and misses). The 14 free-energy barriers to a layer's decomposition on metals were 51% off, mostly too high, which misses, and is no better than guessing one value for all (rev-vdW-DF2 was 50% off, and misses). The worst was four times too high, in a perfect layer that left its fragments no free site, and 3 more layers gave no value. The 10 chances that a precursor reacts at a collision were 4.2 decades off, too high in 8, which misses, and is no better than guessing one value for all (rev-vdW-DF2 was 4.0 decades off, too high in 8, and misses). About half of those references are our estimates from the dose that saturates a face, whereas the calculation is for its best site. The 12 chances that H₂ or CH₄ reacts at a collision with a metal were 1.6 decades off, too high in 12, which passes (rev-vdW-DF2 was 1.0 decades off, too high in 10, and passes). The 43 full layers' densities were 27% off, which misses. On metals the outcome was right for 42 of 43 molecules that react on heating, and 18 of 27 that leave whole, which misses. Another 5 of its slowest cases hadn't ended. No rate was checked for a precursor of Mo, Ru or Hf, on a native oxide, or for any precursor on a layer. The agreement is also counted without RPBE, for lack of a dispersion term. These are calculated steps on ideal slabs, and no forecast of whether or where a film grows, even where the methods agree. A rule that we built on such steps called 22 of 50 published cases of selective deposition rightly (44%), where always saying “no selectivity” gets 25."}], "members": [{"member": "amorphous Al₂O₃ with 7.2 OH per nm²", "note": "MeSH + OH* → CH₃S* + H₂O, up to 4.5 per nm². Its own record lists a doubt.", "r²SCAN+rVV10": 0.28, "rev-vdW-DF2": 0.24, "optB88-vdW": 0.21, "HSE06-D3(BJ)": 0.09, "ωB97M-V": 0.25}, {"member": "amorphous HfO₂ with 6.7 OH per nm²", "note": "MeSH + OH* → CH₃S* + H₂O, up to 3.3 per nm².", "r²SCAN+rVV10": 0.1, "rev-vdW-DF2": 0.09, "optB88-vdW": 0.07, "HSE06-D3(BJ)": -0.1, "ωB97M-V": 0.1}, {"member": "amorphous Si₃N₄ with 4.3 NH₂ and 4.3 NH per nm²", "note": "MeSH + NH₂* → CH₃S* + NH₃, up to 3.4 per nm². Its own record lists a doubt.", "r²SCAN+rVV10": -0.1, "rev-vdW-DF2": -0.14, "optB88-vdW": -0.16, "HSE06-D3(BJ)": -0.24, "ωB97M-V": -0.1}, {"member": "bare Cu(111)", "note": "MeSH → CH₃S* + ½ H₂ (scission of its S–H bond), up to 6.1 per nm².", "r²SCAN+rVV10": -1.28, "rev-vdW-DF2": -1.02, "optB88-vdW": -1.04, "RPBE": -0.17}, {"member": "bare Mo(110)", "note": "MeSH → CH₃S* + ½ H₂ (a reaction in which its S–H bond parts), up to 7.8 per nm². Its own record lists a doubt.", "r²SCAN+rVV10": -2.23, "rev-vdW-DF2": -2.07, "optB88-vdW": -2.05, "RPBE": -1.14}, {"member": "bare Ru(0001)", "note": "MeSH → CH₃S* + ½ H₂ (scission of its S–H bond), up to 6.3 per nm².", "r²SCAN+rVV10": -2.1, "rev-vdW-DF2": -1.93, "optB88-vdW": -1.88, "RPBE": -1.02}, {"member": "bare TiN(100)", "note": "MeSH → CH₃S* + ½ H₂ (scission of its S–H bond at the face's N), up to 6.2 per nm². Its own record lists a doubt.", "r²SCAN+rVV10": -1.19, "rev-vdW-DF2": -1.05, "optB88-vdW": -1.17, "RPBE": -0.23}, {"member": "bare W(110)", "note": "MeSH → CH₃S* + ½ H₂ (scission of its S–H bond), up to 8.1 per nm². Its own record lists a doubt.", "r²SCAN+rVV10": -2.03, "rev-vdW-DF2": -1.88, "optB88-vdW": -1.84, "RPBE": -0.9}], "agreement": {"margin": 0.03, "all methods but RPBE": {"on_each_member's_sign": {"agree": 7, "disagree": 1}, "on_each_pair's_order": {"agree": 27, "disagree": 1}}, "all methods": {"on_each_member's_sign": {"agree": 7, "disagree": 1}, "on_each_pair's_order": {"agree": 27, "disagree": 1}}, "rev-vdW-DF2 against r²SCAN+rVV10": {"on_each_member's_sign": {"agree": 8, "disagree": 0}, "on_each_pair's_order": {"agree": 27, "disagree": 0, "too_close_to_tell": 1}, "mean_difference": 0.0988, "mean_absolute_difference_as_percent_of_the_mean_size": 10.4, "mean_absolute_difference_in_changes_between_members_as_percent_of_their_mean_size": 10.7}, "optB88-vdW against r²SCAN+rVV10": {"on_each_member's_sign": {"agree": 8, "disagree": 0}, "on_each_pair's_order": {"agree": 27, "disagree": 1}, "mean_difference": 0.0863, "mean_absolute_difference_as_percent_of_the_mean_size": 10.8, "mean_absolute_difference_in_changes_between_members_as_percent_of_their_mean_size": 12.7}, "HSE06-D3(BJ) against r²SCAN+rVV10": {"on_each_member's_sign": {"agree": 2, "disagree": 1}, "on_each_pair's_order": {"agree": 3, "disagree": 0}, "mean_difference": -0.177, "mean_absolute_difference_as_percent_of_the_mean_size": 110.4, "mean_absolute_difference_in_changes_between_members_as_percent_of_their_mean_size": 15.8}, "ωB97M-V against r²SCAN+rVV10": {"on_each_member's_sign": {"agree": 3, "disagree": 0}, "on_each_pair's_order": {"agree": 3, "disagree": 0}, "mean_difference": -0.01, "mean_absolute_difference_as_percent_of_the_mean_size": 6.3, "mean_absolute_difference_in_changes_between_members_as_percent_of_their_mean_size": 7.9}, "RPBE against r²SCAN+rVV10": {"on_each_member's_sign": {"agree": 5, "disagree": 0}, "on_each_pair's_order": {"agree": 9, "disagree": 1}, "mean_difference": 1.07, "mean_absolute_difference_as_percent_of_the_mean_size": 60.8, "mean_absolute_difference_in_changes_between_members_as_percent_of_their_mean_size": 12.8}}}]}